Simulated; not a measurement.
{"formula": "IrCuSn4", "space_group": "I4/mcm", "property": "Mössbauer parameters", "of": {"nucleus": "193Ir"}, "method": {"name": "r²SCAN", "program": "dft", "known_error": "These runs use's own PAW data, which differ from the ground state's."}, "notes": ["Spin–orbit coupling is left out, which can move the gradients at and beside Ir and Sn. In our tests it moved some heavy elements' by next to nothing, and Bi's in Bi₂Se₃ by over half.", "The remaining notes are on the crystal's structure and ground state.", "r²SCAN puts grey tin, the reference for Sn, about 0.1 eV per atom too far below white tin, the metal (against the real difference in Mehl et al., arXiv:2010.07168). So a metal's formation energy can be about 0.1 eV too high for each Sn atom, as our fit to measured intermetallics also finds, with a wide scatter. That changes its energy above the hull only where elemental Sn is a competing phase."], "values": {"sites": {"Ir": {"isomer_shift_mm_per_s": -0.91, "quadrupole_splitting_mm_per_s": 0.12, "Vzz_1e21_V_per_m2": 0.77, "asymmetry": 0, "Vzz_axis": "along c (towards a neighbouring Cu)"}}}, "structure": {"cell": {"a": 6.617, "c": 11.175}, "sites": [["Ir", "4a", 0, 0, 0.25], ["Cu", "4c", 0, 0, 0], ["Sn", "16l", 0.1575, 0.6575, 0.1326]], "relaxed_in": "r²SCAN", "starting_structure": "a calculated one from the Alexandria database"}, "ground_state": {"method": "r²SCAN", "program": "dft", "energy_above_hull_meV_per_atom": 85, "magnetic_order": "none"}, "notes_on_the_results": {"notes": ["The parameters are for atoms at rest. Velocities are for the γ ray of 73 keV. The splitting has the sign of eQVzz, for the ground level's tabulated quadrupole moment Q of +751 mb (Stone, IAEA, INDC(NDS)-0833, 2021).", "At Ir, a coarser mesh of k-points changes the quadrupole splitting by 0.01 mm/s.", "By Löwdin's projections in the DFT code, Ir's d orbitals hold 8.18 electrons, and dxy + dx²−y² − (dxz + dyz)/2 − dz² is −0.10, with z along the axis of Vzz. These counts move charge from anions to cations, so they compare only between sites with like neighbours, and to about 0.03 electron. A positive imbalance makes Vzz more positive, but uneven p orbitals, which aren't counted, often outweigh it.", "The isomer shift is against Ir metal, from the density at the nucleus by a straight line that is fitted to the measured shifts of 7 sites. So few sites make the known error itself unsure, and five of them are complex ions, which we calculated in salts of our own choice."]}, "run_times": {"this_property": ["r²SCAN single point with electric field gradients (12 atoms, 800 k-points): 2.5 min on 4 vCPUs (Intel Xeon).", "r²SCAN single point with electric field gradients on a coarser k-mesh as a check (12 atoms, 432 k-points): 40 s on 4 vCPUs (Intel Xeon).", "r²SCAN single point (12 atoms, 432 k-points): 72 s on 4 vCPUs (Intel Xeon).", "Together these used 17 vCPU-minutes."]}}